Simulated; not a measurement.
{"formula": "K2CuVSe4", "space_group": "Fddd", "property": "Seebeck coefficient against doping and temperature", "of": {"carriers": "electrons"}, "method": {"name": "Boltzmann equation at a constant relaxation time, on HSE06's bands with spin–orbit coupling, as our own script fitted them to its levels and r²SCAN's", "program": "The DFT code and BoltzTraP2 26.3.1", "known_error": "In our only tests with gaps over 1 eV in r²SCAN, on three oxides and TiCoSb, whose gaps reach 2.2 eV, it fell short of all 14 measured coefficients, typically by a third."}, "notes": ["BoltzTraP2 interpolated the bands from 102 k-points that symmetry leaves distinct, and misses further points near the edges by about 3 meV.", "Each mass is that of one parabolic band with as many electrons and the same conductivity or Seebeck coefficient.", "The values without an axis are for grains of all orientations side by side.", "While one sign of carrier conducts, the coefficient depends on how the relaxation time changes with energy, and not on its length. The second set of values has scattering in proportion to the density of states, which in doped crystals missed measurements by more, nearly always falling short, and sometimes had the wrong sign.", "The highest power factor is sought among the dopings of 10¹⁷ to 10²¹ per cm³ that give the coefficient the carriers' own sign, and leave the Fermi level within 0.5 eV of the gap.", "Doping only moves the Fermi level in the static crystal's bands, which is crude at 10²¹ per cm³. Phonon drag and polarons are left out, and whether the crystal can be so doped or so heated isn't calculated.", "The remaining notes are on the crystal's structure and ground state.", "r²SCAN+rVV10 puts Cu's and Ag's filled d levels too high, so such a compound's gap is typically 0.6 to 1.1 eV too narrow, and can close."], "caution": "Some of these results are doubtful; see the notes after them.", "values": {"net_doping_per_cm3": [1e+18, 1e+19, 1e+20, 1e+21], "seebeck_coefficient_microvolt_per_K": {"300 K": [-672, -474, -278, -91], "600 K": [-735, -537, -338, -143], "900 K": [-774, -575, -377, -182]}, "seebeck_coefficient_with_scattering_by_density_of_states_microvolt_per_K": {"300 K": [-629, -432, -243, -82], "600 K": [-705, -507, -309, -111], "900 K": [-739, -541, -343, -143]}, "seebeck_coefficient_by_axis_microvolt_per_K": {"a": {"300 K": [-680, -482, -286, -95], "600 K": [-739, -541, -343, -146], "900 K": [-775, -577, -379, -182]}, "b": {"300 K": [-674, -475, -279, -92], "600 K": [-728, -530, -331, -131], "900 K": [-760, -562, -364, -165]}, "c": {"300 K": [-629, -430, -234, -55], "600 K": [-728, -530, -335, -169], "900 K": [-802, -603, -407, -224]}}, "conductivity_over_relaxation_time_1e18_per_ohm_m_s": {"300 K": [0.012, 0.12, 1.2, 10], "600 K": [0.0095, 0.095, 0.94, 8.3], "900 K": [0.0073, 0.073, 0.72, 6.4]}, "conductivity_over_relaxation_time_by_axis_1e18_per_ohm_m_s": {"a": {"300 K": [0.021, 0.21, 2.0, 19], "600 K": [0.017, 0.17, 1.7, 15], "900 K": [0.014, 0.14, 1.3, 12]}, "b": {"300 K": [0.011, 0.11, 1.1, 9.5], "600 K": [0.0086, 0.086, 0.85, 7.3], "900 K": [0.0063, 0.063, 0.62, 5.4]}, "c": {"300 K": [0.0043, 0.042, 0.4, 2.2], "600 K": [0.0027, 0.026, 0.26, 2.1], "900 K": [0.0022, 0.022, 0.21, 2.0]}}, "undoped_seebeck_coefficient_microvolt_per_K": {"900 K": 396}, "undoped_seebeck_coefficient_with_scattering_by_density_of_states_microvolt_per_K": {"900 K": 591}, "undoped_seebeck_coefficient_by_axis_microvolt_per_K": {"a": {"900 K": 523}, "b": {"900 K": 172}, "c": {"900 K": -503}}, "undoped_conductivity_over_relaxation_time_1e18_per_ohm_m_s": {"900 K": 0.00011}, "undoped_conductivity_over_relaxation_time_by_axis_1e18_per_ohm_m_s": {"a": {"900 K": 0.00023}, "b": {"900 K": 7.3e-05}, "c": {"900 K": 1.5e-05}}, "undoped_carriers_of_each_sign_per_cm3": {"900 K": 4900000000000000.0}, "fermi_level_above_the_conduction_band_bottom_eV": {"300 K": [-0.14, -0.08, -0.02, 0.08], "600 K": [-0.33, -0.21, -0.09, 0.05], "900 K": [-0.55, -0.37, -0.19, 0.0]}, "conductivity_mass_in_electron_masses": {"300 K": [2.4, 2.4, 2.4, 2.7], "600 K": [3.0, 3.0, 3.0, 3.4], "900 K": [3.8, 3.9, 3.9, 4.4]}, "seebeck_mass_in_electron_masses": {"300 K": [4.0, 4.0, 4.0, 3.2], "600 K": [3.2, 3.2, 3.2, 2.9], "900 K": [2.9, 2.9, 2.9, 2.7]}, "highest_power_factor_over_relaxation_time_1e10_W_per_m_K2_s": {"300 K": 12, "600 K": 18, "900 K": 21}, "doping_at_that_power_factor_per_cm3": {"300 K": 4e+20, "600 K": 6e+20, "900 K": 9e+20}, "seebeck_coefficient_at_that_power_factor_microvolt_per_K": {"300 K": -170, "600 K": -185, "900 K": -188}, "gap_of_these_bands_eV": 1.89}, "structure": {"origin_choice": 2, "cell": {"a": 5.588, "b": 13.163, "c": 23.234}, "sites": [["K", "16g", 0.125, 0.125, 0.4444], ["Cu", "8a", 0.125, 0.125, 0.125], ["V", "8b", 0.125, 0.125, 0.625], ["Se", "32h", 0.109, 0.2736, 0.9322]], "relaxed_in": "r²SCAN+rVV10", "starting_structure": "a measured one from the Crystallography Open Database"}, "ground_state": {"method": "r²SCAN+rVV10", "program": "dft", "energy_above_hull_meV_per_atom": 0, "magnetic_order": "none"}, "notes_on_the_results": {"notes": ["The bands are r²SCAN's, corrected by a fit to HSE06's own levels at 48 k-points. Near the edges the fit misses a point that is left out of it by about 19 meV, on average.", "The bands have a gap of 1.89 eV, against a gap of 1.16 eV in r²SCAN with spin–orbit coupling.", "Within 0.3 eV of their bottom, the conduction bands have minima at the zone-boundary point k = (0, 0, 1) (one valley, shared by 2 bands), at a point near k = (0, 0.72, 0) (2 valleys, 0.02 eV higher), at a point near k = (0.42, 0, 0) (2 valleys, 0.16 eV higher), at Γ (one valley, 0.17 eV higher) and further off at other points. Here k is in the reciprocal axes of the conventional cell. Near the conduction band's bottom the fit misses one of HSE06's own levels by 37 meV, so a valley there may be only the fit's, and the electrons' masses and coefficients may be well off. Valleys with a barrier of under 15 meV between them count as one.", "The undoped values hang on the gap, and the coefficient above all on the assumption that electrons and holes have the same relaxation time. At 900 K they hold only for a perfect crystal, since a real one's defects can outnumber so few carriers. At 900 K the coefficient can be tens of μV/K off, since the sums count no state over 18 kT from the Fermi level. At 300 and 600 K the gap is too wide for the sums to give them."]}, "run_times": {"this_property": ["r²SCAN single point, 2 runs (16 atoms): 14 s (20 k-points) and 43 s (120 k-points) on 4 vCPUs (AMD EPYC).", "r²SCAN single point with band energies (16 atoms, 20 k-points, bands at 43 k-points): 16 s on 16 vCPUs (AMD EPYC).", "r²SCAN single point with band energies, 2 runs (16 atoms, 20 k-points): 24 s (bands at 15 k-points) and 29 s (bands at 28 k-points) on 4 vCPUs (AMD EPYC).", "r²SCAN+SOC single point with band energies, 6 runs (16 atoms, 20 k-points): from 12 s (bands at 4 k-points) to 50 s (bands at 52 k-points) on 16 vCPUs, summing to 2.6 min.", "Gaussian-process model of a hybrid's correction to the bands, 4 runs: 1 to 2 s each on 4 vCPUs (Intel Xeon), summing to 5 s.", "HSE06+SOC single point with band energies, 7 runs (16 atoms, 12 k-points, bands at 6 k-points, light settings): 88 s to 3.9 min each on 32 vCPUs, summing to 18 min.", "BoltzTraP2, band interpolation and Boltzmann transport (16 atoms, 16 bands, 102 irreducible k-points): 4 s on 4 vCPUs (Intel Xeon).", "BoltzTraP2, band interpolation and search for valleys (16 atoms, 16 bands, 102 irreducible k-points): 2 s on 4 vCPUs (Intel Xeon).", "Together these used 10 vCPU-hours."]}}